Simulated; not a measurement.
{"formula": "K2ScSi4O10F", "space_group": "I4/m", "property": "phonon spectrum", "method": {"name": "harmonic phonons by finite displacements in r²SCAN", "program": "The DFT code for the forces and phonopy 4.13 for the interpolation, with our own scripts for the force constants and sums", "known_error": "In our tests of r²SCAN on insulators without moments, the highest optical frequency at Γ, without any longitudinal shift, was typically 1.3% from the measured one (91 crystals) and the entropy at 298 K 1.2% (62), with nine in ten within about 6 and 4%, but one soft polar mode was 30% too low."}, "notes": ["The force constants are from frozen waves at 4 distinct wavevectors, on a superlattice that is at least 16 Å across.", "The LO–TO splitting is from Born charges and ε∞ found by perturbation theory with r²SCAN.", "The optical frequencies at Γ are without the shift of the longitudinal modes.", "The sums over the modes are given whether or not the crystal survives to each temperature, and leave out anharmonicity and thermal expansion.", "An instability between the calculated wavevectors could be missed, as could a weak one to a uniform strain.", "The Debye temperature is that of a Debye spectrum with the same mean frequency, and can lie far from the usual one, which rests on the sound waves.", "The dispersion's lines are in the reciprocal axes of the conventional cell, and run from Γ up to the wave that doubles the primitive cell. A point with * is interpolated, which is least sure for the lowest branches, and can make a real mode imaginary. At ζ = 0 the longitudinal modes have their shift for that direction. Only the lowest and the highest modes are listed, and … stands for the rest.", "Wavevectors q are in the reciprocal axes of the conventional cell. After ≡ comes the shortest equivalent one.", "The remaining notes are on the crystal's structure and ground state.", "The gap in r²SCAN is typically 20 to 30% too narrow, by our tests."], "structure": {"cell": {"a": 11.221, "c": 8.169}, "sites": [["K", "8h", 0.1832, 0.1819, 0], ["Sc", "4e", 0, 0, 0.2551], ["Si", "16i", 0.0112, 0.6863, 0.3084], ["O", "8h", 0.183, 0.4466, 0], ["O", "16i", 0.0014, 0.1842, 0.2348], ["O", "16i", 0.1138, 0.6149, 0.2048], ["F", "2a", 0, 0, 0], ["F", "2b", 0, 0, 0.5]], "relaxed_in": "r²SCAN", "starting_structure": "a measured one from the Crystallography Open Database"}, "values": {"has_imaginary_modes": false, "highest_frequency_cm-1": 1174, "optical_frequencies_at_gamma_cm-1": [60, 80, 81, 81, 101, 108, 108, 111, 112, 120, 121, 123, 123, 128, 129, 129, 134, 135, 135, 140, 142, 159, 159, 160, 180, 180, 182, 201, 201, 203, 226, 233, 233, 242, 242, 253, 265, 283, 283, 288, 292, 292, 299, 307, 323, 323, 327, 327, 339, 346, 357, 360, 363, 363, 390, 409, 415, 415, 416, 425, 434, 434, 445, 449, 475, 487, 491, 495, 495, 501, 501, 502, 551, 563, 568, 618, 618, 664, 664, 701, 744, 753, 769, 769, 806, 1001, 1001, 1001, 1010, 1014, 1030, 1030, 1031, 1037, 1037, 1039, 1045, 1095, 1097, 1101, 1101, 1103, 1103, 1130, 1146], "highest_longitudinal_frequency_at_gamma_cm-1": 1168, "frequencies_at_zone_boundary_cm-1": {"q = (1/2, 0, 1/2)": [57, 60, 76, 80, 84, 89, 89, 98, 103, 106, 109, 114, 119, 121, 123, 124, 126, 127, 128, 129, 139, 143, 143, 146, 152, 162, 165, 168, 169, 176, 185, 202, 212, 225, 234, 244, 248, 260, 261, 262, 270, 276, 276, 289, 292, 300, 314, 328, 328, 333, 333, 338, 345, 355, 363, 364, 378, 379, 399, 400, 410, 415, 431, 434, 446, 446, 467, 469, 478, 484, 491, 499, 514, 515, 527, 560, 572, 579, 608, 613, 684, 689, 717, 721, 754, 756, 780, 781, 1003, 1003, 1011, 1012, 1019, 1019, 1030, 1031, 1033, 1033, 1074, 1087, 1096, 1099, 1101, 1105, 1112, 1115, 1130, 1164], "q = (0, 0, 1) ≡ (1, 0, 0)": [62, 64, 64, 72, 72, 76, 76, 93, 93, 99, 102, 105, 117, 117, 117, 118, 118, 121, 127, 128, 128, 132, 139, 149, 163, 172, 172, 177, 177, 177, 193, 193, 229, 237, 237, 246, 257, 259, 259, 262, 269, 269, 282, 285, 285, 290, 322, 322, 323, 331, 333, 333, 346, 347, 362, 362, 373, 389, 393, 417, 419, 419, 424, 424, 430, 448, 468, 473, 484, 490, 494, 494, 505, 527, 527, 549, 553, 579, 621, 621, 661, 661, 710, 743, 763, 771, 771, 787, 994, 1001, 1001, 1011, 1012, 1014, 1030, 1030, 1036, 1036, 1088, 1096, 1100, 1100, 1101, 1105, 1108, 1117, 1117, 1167], "q = (1/2, 1/2, 0)": [72, 73, 76, 82, 82, 84, 88, 94, 100, 113, 115, 115, 121, 123, 124, 126, 126, 128, 128, 130, 133, 139, 142, 146, 152, 157, 157, 165, 186, 199, 202, 203, 210, 213, 218, 224, 230, 231, 238, 241, 267, 288, 289, 294, 302, 302, 319, 322, 330, 330, 344, 346, 348, 358, 374, 376, 389, 401, 404, 407, 417, 418, 430, 434, 439, 447, 467, 468, 476, 476, 478, 494, 503, 506, 509, 551, 576, 577, 611, 634, 659, 669, 706, 744, 758, 762, 778, 801, 995, 1001, 1003, 1010, 1012, 1014, 1029, 1030, 1037, 1042, 1077, 1094, 1096, 1098, 1101, 1101, 1113, 1120, 1123, 1174]}, "dispersion_cm-1": {"(ζ, 0, 0)": {"ζ = 0": [0, 0, 0, 60, 80, 81, 82, 101, 108, 108, 111, 112, 120, 121, 123, 126, 128, 129, "…", 1101, 1103, 1103, 1130, 1146, 1168], "ζ = 1/2*": [43, 54, 72, 79, 80, 86, 98, 99, 101, 107, 109, 113, 115, 118, 122, "…", 1102, 1110, 1122, 1130, 1170], "ζ = 1": [62, 64, 64, 72, 72, 76, 76, 93, 93, 99, 102, 105, 117, 117, 117, 118, 118, 121, 127, 128, 128, "…", 1101, 1105, 1108, 1117, 1117, 1167]}, "(ζ, ζ, 0)": {"ζ = 0": [0, 0, 0, 60, 80, 81, 82, 101, 108, 108, 111, 112, 120, 121, 123, 126, 128, 129, "…", 1101, 1103, 1103, 1130, 1146, 1168], "ζ = 1/4*": [40, 48, 65, 74, 80, 84, 85, 100, 103, 109, 111, 116, 118, 119, 123, "…", 1101, 1102, 1127, 1136, 1172], "ζ = 1/2": [72, 73, 76, 82, 82, 84, 88, 94, 100, 113, 115, 115, 121, 123, 124, "…", 1101, 1113, 1120, 1123, 1174]}, "(0, 0, ζ)": {"ζ = 0": [0, 0, 0, 60, 81, 81, 82, 101, 108, 108, 111, 112, 120, 121, 123, 123, 128, 129, 129, 134, 135, 135, "…", 1097, 1101, 1101, 1103, 1103, 1146, 1166], "ζ = 1/2*": [52, 52, 61, 70, 81, 81, 94, 94, 94, 96, 100, 116, 120, 120, 120, 122, 125, 125, 126, 130, "…", 1100, 1100, 1106, 1113, 1113, 1131, 1165], "ζ = 1": [62, 64, 64, 72, 72, 76, 76, 93, 93, 99, 102, 105, 117, 117, 117, 118, 118, 121, 127, 128, 128, "…", 1101, 1105, 1108, 1117, 1117, 1167]}}, "density_of_states": {"bin_width_cm-1": 100, "percent_of_modes": [8, 21, 13, 13, 12, 6, 4, 5, 0, 0, 13, 6]}, "mean_frequency_cm-1": 460, "mean_frequency_by_element_cm-1": {"K": 126, "Sc": 307, "Si": 602, "O": 505, "F": 271}, "debye_temperature_of_the_mean_frequency_K": 883, "widest_gap_cm-1": 188, "branch_groups": [{"branches": 78, "range_cm-1": [0, 585], "kinetic_energy_percent": {"O": 54, "K": 15, "Si": 15}}, {"branches": 2, "range_cm-1": [602, 645], "kinetic_energy_percent": {"Si": 54, "O": 44}}, {"branches": 2, "range_cm-1": [659, 694], "kinetic_energy_percent": {"Si": 66, "O": 33}}, {"branches": 2, "range_cm-1": [701, 744], "kinetic_energy_percent": {"Si": 73, "O": 26}}, {"branches": 4, "range_cm-1": [753, 806], "kinetic_energy_percent": {"Si": 79, "O": 21}}, {"branches": 19, "range_cm-1": [994, 1146], "kinetic_energy_percent": {"O": 74, "Si": 26}}, {"branches": 1, "range_cm-1": [1164, 1174], "kinetic_energy_percent": {"O": 66, "Si": 34}}], "zero_point_energy_meV_per_atom": 85.6, "vibrational_free_energy_meV_per_atom": {"50 K": 85, "100 K": 84, "200 K": 75, "298 K": 59, "600 K": -21, "1000 K": -179}, "vibrational_entropy_J_per_K_mol_atoms": {"50 K": 1.4, "100 K": 4.9, "200 K": 12.2, "298 K": 18.2, "600 K": 31.9, "1000 K": 43.6}, "isochoric_heat_capacity_J_per_K_mol_atoms": {"50 K": 3.1, "100 K": 7.5, "200 K": 13.4, "298 K": 16.9, "600 K": 21.8, "1000 K": 23.7}, "isochoric_specific_heat_at_298_K_J_per_g_K": 0.734, "mean_on_site_force_constant_N_per_m": {"K": 40, "Sc": 297, "Si": 768, "O": 356, "F": 114}, "rms_displacement_along_one_axis_at_298_K_Å": {"K": 0.12, "Sc": 0.07, "Si": 0.073, "O": 0.11, "F": 0.133}, "rms_displacement_along_one_axis_at_0_K_Å": {"K": 0.06, "Sc": 0.04, "Si": 0.042, "O": 0.062, "F": 0.07}, "rms_displacement_by_axis_at_298_K_Å": {"K": {"c": 0.116, "perpendicular to c": 0.122}, "Sc": {"c": 0.065, "perpendicular to c": 0.072}, "Si": {"c": 0.074, "perpendicular to c": 0.072}, "O": {"c": 0.109, "perpendicular to c": 0.11}, "F": {"c": 0.068, "perpendicular to c": 0.156}}}, "ground_state": {"method": "r²SCAN", "program": "dft", "energy_above_hull_meV_per_atom": 0, "magnetic_order": "none"}, "notes_on_the_results": {"notes": ["The zone's boundary is listed only where a wave doubles the cell. The softest mode there has 60% of its kinetic energy on O, 16% on K and 16% on Si, and moves the atoms mostly perpendicular to c. O moves furthest."]}, "run_times": {"this_property": ["r²SCAN single point (36 atoms, 24 k-points): 22 s on 4 vCPUs (AMD EPYC).", "r²SCAN single point, 134 runs: from 9 s (36 atoms, 24 k-points) to 28 s (72 atoms, 12 k-points) on 16 vCPUs (AMD EPYC), summing to 44 min.", "r²SCAN DFPT permittivity and Born charges with their ground state (36 atoms, 3×3×3 k-mesh, further k-points of its own for the field's response): 18 s on 16 vCPUs (AMD EPYC).", "phonopy, phonon spectrum and thermal properties from given force constants (36 atoms): 13 s on 4 vCPUs (AMD EPYC).", "phonopy, phonon density of states from given force constants (36 atoms): 6 s on 4 vCPUs (AMD EPYC).", "phonopy, phonon dispersion from given force constants (36 atoms): 2 s on 4 vCPUs (AMD EPYC).", "Together these used 12 vCPU-hours."]}}